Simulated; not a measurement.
{"step": "HfCp2(NH)Cl* → HfCp2Cl* + NH*", "abbreviations": {"Cp": "cyclopentadienyl, C5H5"}, "face": "HfN(100)", "about": "Part of a network of reactions for the thermal atomic layer deposition of HfN on itself. The slab was cut from the crystal at rev-vdW-DF2's lattice (a = 4.529 Å), and is 6.9 Å thick, with its lowest 50% of atoms held and Hf and N outermost. In rev-vdW-DF2 it had the lowest surface energy of 6 endings with the film's own formula, of 6 low-index faces that aren't polar, each in its smallest cell. In rev-vdW-DF2's tests of this slab with Cl, CO and an adatom, a finer k-mesh than the energies' moved an energy of adsorption by up to 0.02 eV (1.1%), a wider cell (where the site was the same) by 0.01 eV (0.6%), and more held layers by 0.07 eV (3.0%), where the percentages are of those energies' mean size. Its low work function can bring the program's warning of density in the vacuum, but 7.5 Å more vacuum moved the energies of NH₃, NH₂ and Br by at most 0.001 eV (0.1% of their binding). Vibrations are taken on a rigid slab, so by the reduced mass the stretch of a bond to one of its N, other than H's, can be a quarter or more too low.", "method": "Plane-wave PAW DFT in our DFT code. rev-vdW-DF2 made the structures and vibrations, from starts that learned potentials proposed, and r²SCAN+rVV10, optB88-vdW and RPBE are single points on those structures. optB88-vdW is close kin to rev-vdW-DF2, so their agreement shows little, and RPBE has no dispersion, so it binds large fragments too weakly. A star marks what is adsorbed. Each fragment is alone in its cell on a clean face, where a film that grows is crowded and rough. Energies are electronic, with no zero-point energy unless they say so. The slab is Hf60N60, with its lowest 60 atoms held, in a cell of 1.54 nm² by 27.5 Å, with a dipole correction. Its k-mesh is 2×2 shifted for structures and 3×3 shifted for energies, which are extrapolated from a Gaussian smearing of 0.2 eV. Each energy had a search for lower electronic states. rev-vdW-DF2's also tested for a magnet, and the other methods have spin only where it found one. Wavenumbers are with the slab held still, so by the reduced mass the stretch of a bond to one of its atoms is too low, by up to about half where that atom is much the lighter. Reactants and products are each at their lowest found, and apart, from runs that aren't among those timed here. Atoms count as bonded within 1.22 times the sum of their covalent radii plus 0.1 Å, and hollows of different stacking aren't told apart.", "search": "The learned potential PET-MAD began 18 scans and 40 guesses with the bonds half made, and refined the lowest, which it also tried at 24 other places. Another learned potential climbed from 32 copies of the lowest tops. A second search began from a low pose of HfCp2(NH)Cl* that DFT had relaxed. DFT tried 6 of the lowest paths, and a lower one may exist. Moves between sites and conformers are taken to be faster than the step. One calculator jumped between all these structures, which is the likely cause of any warning on its trajectory's energy.", "known_errors": ["Against 15 barriers of small molecules on Ru, Rh, Ir and NiAl, derived from measurements (three are those of functionals that match molecular beams, one of them RPBE), the mean absolute error was 0.41 eV (46% of the mean size) in rev-vdW-DF2, 0.50 (55%) in r²SCAN+rVV10, 0.35 (39%) in optB88-vdW and 0.16 (18%) in RPBE. On average rev-vdW-DF2 put the 7 from the gas 0.56 eV (77%) too low, the 5 splittings on the surface 0.29 eV (31%) too low and the 3 recombinations 0.28 eV (22%) too high. In rev-vdW-DF2, 29 differences between them of over 0.2 eV (0.87 on average) were 58% off, and 86% had the right sign. So rev-vdW-DF2 missed our pass mark (0.2 eV and 25%, with differences under 50% off and 85% right in sign). RPBE met it. Trends between faces are barely tested. No measured case had a halogen, a precursor or a large ligand, or was on Mo or a silicide.", "In all 26 whole reactions that were checked against tabulated enthalpies (of metal halides, carbonyls and RuO₄), all four methods put the way from the gaseous precursor to the film too far uphill, by a mean 1.6 to 1.9 eV a molecule (47% to 57% of the mean size). Their spread doesn't show this error, and how it's shared among the steps is unknown.", "A random 162 steps were searched again on PET-MAD alone, about three times as hard and from another seed. In rev-vdW-DF2 its top was over 0.1 eV lower (about 14% of a typical barrier) in 24, and that much higher in 11. Only 10 of the lower ones were converged saddles that lead to the products, and those were at most 0.5 eV lower.", "As a test of the program alone, VASP made r²SCAN+rVV10 single points on the same structures for 1099 steps of smaller fragments without spin. Its barriers differed from our DFT code's by a mean 0.004 eV (0.6% of their mean size), and by at most 0.03."], "outcome": "The top is a saddle that was converged on DFT's forces, with a negative curvature along its mode. DFT relaxations from its two sides gave the structures before and after it. Those could stop at 0.05 eV/Å, so either may be a shelf and no true minimum.", "top_above_the_reactants_eV": {"rev-vdW-DF2": 1.68, "r²SCAN+rVV10": 1.59, "optB88-vdW": 1.64, "RPBE": 1.82, "range": "0.23 eV, 14% of their mean size (0.09 eV without RPBE)"}, "reaction_energy_eV": {"r²SCAN+rVV10": 0.9, "optB88-vdW": 1.0, "RPBE": 1.08, "signs": "agree"}, "rates": {"about": "By transition-state theory, at kT/h over the highest in free energy of the top and the two sides, with no tunnelling, diffusion or count of equivalent paths. Where two fragments meet, a constant is per site, and is to be multiplied by both coverages. The adsorbate's atoms vibrate harmonically on a rigid slab, with imaginary modes and those under 50 cm⁻¹ raised to that, which understates the entropy of what is loosely bound.", "°C": [200, 300, 400], "forward": {"rev-vdW-DF2_zero_point_change_to_the_top_eV": -0.09, "rev-vdW-DF2_prefactor_over_the_top_at_300_°C_per_s": "1.0e+12", "log10_rate_constant_per_s": {"rev-vdW-DF2": [-5.0, -2.0, 0.1], "r²SCAN+rVV10": [-4.1, -1.3, 0.7], "optB88-vdW": [-4.6, -1.7, 0.4], "RPBE": [-6.5, -3.2, -1.0], "range": [2.4, 1.9, 1.7], "range_without_RPBE": [0.9, 0.7, 0.6]}}, "backward": {"rev-vdW-DF2_zero_point_change_to_the_top_eV": 0.03, "rev-vdW-DF2_prefactor_over_the_top_at_300_°C_per_s": "1.1e+12", "log10_rate_constant_per_s": {"rev-vdW-DF2": [4.9, 6.1, 7.0], "r²SCAN+rVV10": [4.3, 5.6, 6.6], "optB88-vdW": [4.8, 6.1, 6.9], "RPBE": [3.9, 5.3, 6.3], "range": [1.0, 0.8, 0.7], "range_without_RPBE": [0.6, 0.5, 0.4]}}}, "in_rev-vdW-DF2": {"apart": {"HfCp2(NH)Cl*": "Hf to 4 Hf and 1 N; C to 1 Hf (×2); Cl to 1 Hf; N to 1 Hf", "HfCp2Cl*": "Hf to 4 Hf and 1 N; C to 1 Hf (×3); Cl to 1 Hf", "NH*": "N to 1 Hf"}, "along_the_path": {"before": {"eV_against_the_top_on_the_structures_mesh": -1.58, "parting_Hf1–N23_Å": 2.02, "bonded": "Hf to 4 Hf and 1 N; C to 1 Hf (×2); C to 2 Hf; Cl to 1 Hf; N to 1 Hf"}, "top": {"eV_against_the_top_on_the_structures_mesh": 0.0, "parting_Hf1–N23_Å": 3.01, "bonded": "Hf to 4 Hf and 1 N; C to 1 Hf (×2); C to 2 Hf; Cl to 1 Hf; N to 2 Hf"}, "after": {"eV_against_the_top_on_the_structures_mesh": -0.13, "parting_Hf1–N23_Å": 3.65, "bonded": "Hf to 4 Hf and 1 N; C to 1 Hf (×2); C to 2 Hf; Cl to 1 Hf; N to 2 Hf"}}, "at_the_top": {"bonds_to_the_slab_Å": {"Hf1–N(s)": [2.31], "Hf1–Hf(s)": [3.04, 3.18, 3.47, 3.5], "C8–Hf(s)": [2.85], "C12–Hf(s)": [2.4], "C14–Hf(s)": [2.48, 2.83], "Cl22–Hf(s)": [2.58], "N23–Hf(s)": [2.06, 2.4]}, "own_bonds_Å": {"Hf1–C2": 2.47, "Hf1–C4": 2.54, "C2–C4": 1.43, "Hf1–C6": 2.57, "C4–C6": 1.41, "Hf1–C8": 2.53, "C6–C8": 1.43, "Hf1–C10": 2.48, "C2–C10": 1.42, "C8–C10": 1.44, "Hf1–C12": 2.54, "C12–C14": 1.53, "C14–C16": 1.46, "C16–C18": 1.37, "Hf1–C20": 2.32, "C12–C20": 1.48, "C18–C20": 1.45, "Hf1–Cl22": 2.59}, "bader_charge_e": -1.85, "bader_charges_e": {"Hf1": 1.77, "C2": -0.14, "C4": -0.12, "C6": -0.11, "C8": -0.29, "C10": -0.17, "C12": -0.46, "C14": -0.33, "C16": -0.06, "C18": -0.06, "C20": -0.28, "Cl22": -0.72, "N23": -1.42}, "work_function_eV": {"clean": 2.87, "with_it": 3.19}, "d_band_centre_of_the_bonded_atoms_when_clean_eV": 1.44, "largest_move_of_a_slab_atom_Å": 0.29, "wavenumbers_cm-1": "190i 50 67 76 91 110 116 137 146 150 163 209 222 238 254 262 269 273 288 309 433 504 548 551 586 595 652 720 723 743 760 768 790 796 802 824 831 859 868 871 890 895 953 970 996 1019 1033 1039 1053 1084 1109 1154 1182 1226 1262 1336 1347 1358 1405 1420 1468 2710 2878 2977 2994 3066 3093 3132 3144 3151 3154 3327"}}, "notes": ["Whatever has over nine atoms other than H is in a wider cell than the rest. Each energy is taken against its own cell's clean slab."], "run_times": ["a search for a fragment's poses with the learned potential PET-MAD (144 atoms): 1,736 s on 16 vCPUs (Intel Xeon).", "a search for a step's saddles with the learned potential PET-MAD, 2 runs (144 atoms): 1,458 to 1,679 s each on 16 vCPUs (AMD EPYC, Intel Xeon).", "rev-vdW-DF2 search for a saddle and its ends in our DFT code, with the learned potential PET-MAD choosing the steps, 4 runs (144 atoms): 2,654 to 38,152 s each on 16 vCPUs (Intel Xeon).", "rev-vdW-DF2 relaxation of a slab in our DFT code (120 atoms): 125 s on 16 vCPUs (AMD EPYC).", "a run of our DFT code that needed more memory, 2 runs (120 to 144 atoms): 251 to 345 s each on 16 vCPUs (AMD EPYC).", "rev-vdW-DF2 single point on a slab in our DFT code, with a search for lower electronic states, 2 runs (120 to 144 atoms): 960 to 1,102 s each on 32 vCPUs (Intel Xeon).", "r²SCAN+rVV10 single point on a slab in our DFT code, with a search for lower electronic states, 2 runs (120 to 144 atoms): 529 to 994 s each on 16 vCPUs (AMD EPYC, Intel Xeon).", "optB88-vdW single point on a slab in our DFT code, with a search for lower electronic states, 2 runs (120 to 144 atoms): 323 to 330 s each on 16 vCPUs (Intel Xeon).", "RPBE single point on a slab in our DFT code, with a search for lower electronic states, 2 runs (120 to 144 atoms): 157 to 226 s each on 16 vCPUs (AMD EPYC, Intel Xeon).", "rev-vdW-DF2 single point on a slab in our DFT code, with a search for lower electronic states (120 atoms): 122 s on 16 vCPUs (AMD EPYC).", "searches for saddles and their ends with a learned potential, and not DFT (144 atoms): 32 s on one shared H100.", "rev-vdW-DF2 relaxation of a held top in our DFT code, with the learned potential PET-MAD choosing the steps (144 atoms): 247 s on 16 vCPUs (AMD EPYC).", "rev-vdW-DF2 force constants of an adsorbate by finite differences in our DFT code, 4 runs (144 atoms): 1,524 to 2,956 s each on 16 vCPUs (AMD EPYC, Intel Xeon)."]}